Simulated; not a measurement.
{"formula": "AgCuCrF6", "space_group": "C2/c", "property": "lattice thermal conductivity", "of": {"temperature_K": 600}, "method": {"name": "the phonons' Boltzmann equation with three-phonon, four-phonon and isotope scattering but none by spins, and wave-like tunnelling between branches, on forces from r²SCAN+U", "program": "The DFT code, phono3py 4.13 and FourPhonon 1.3, with our own scripts for the force constants", "known_error": "In our tests near 300 K, some in PBEsol, crystals that were too anharmonic for this method or had imaginary modes came out at 0.3 to 4 times the measured value."}, "notes": ["The crystal is taken as perfectly ordered, and any mixing of its elements on one kind of site, as in a solid solution, would usually lower the conductivity, and greatly if their masses differ widely.", "The forces are those of the antiferromagnetic state that was calculated, at 0 K. Heat that the spins carry is left out, and so is their scattering of phonons. That scattering would lower the lattice's part, above all where the spins are disordered. In our test at 300 K, MnF₂, MnO and MnTe, and NiO and Fe₂O₃ with a U, came out at 0.7 to 1.4 times their measured conductivities, but Cr₂O₃ at 3.4 times.", "An element's sites are numbered in the order in which the structure lists them.", "Wavevectors q are in the reciprocal axes of the conventional cell.", "The remaining notes are on the crystal's structure and ground state.", "r²SCAN+U can choose the wrong magnetic order, or give one to a crystal that really has none."], "caution": "Some of these results are doubtful; see the notes after them.", "structure": {"cell": {"a": 5.418, "b": 8.833, "c": 10.276, "beta": 91.46}, "sites": [["Ag", "4a", 0, 0, 0], ["Cu", "4e", 0, 0.3308, 0.25], ["Cr", "4e", 0, 0.6667, 0.25], ["F", "8f", 0.1281, 0.4981, 0.3534], ["F", "8f", 0.1485, 0.1889, 0.8613], ["F", "8f", 0.1936, 0.1778, 0.342]], "relaxed_in": "r²SCAN+U (U = 1 eV on Cr)", "starting_structure": "a calculated one from the Alexandria database"}, "values": {"conductivity_W_per_m_K": null}, "ground_state": {"method": "r²SCAN+U", "program": "dft", "energy_above_hull_meV_per_atom": 34, "magnetic_order": "antiferromagnetic"}, "notes_on_the_results": {"notes": ["The conductivity isn't settled, since at 600 K the calculated widths of its phonons are on average 11.8% of their frequencies, and we trust this perturbation theory only up to 8%. The fitted force constants give no imaginary phonon.", "The solution itself came to 0.88 W/(m K), as a mean over directions. That and the figures below may be far off, and count as no values. In our tests, crystals that were too anharmonic mostly came out at 0.4 to 0.9 times their measured conductivities, but CuI at 4 times. The force constants were fitted to the forces in 40 randomly displaced supercells, with Born charges found by perturbation theory with PBEsol+U, on the crystal as relaxed in that, with a U of 2.8 eV on Cr and 7 eV on Cu.", "By direction, the solution came to 1.00 W/(m K) along a, 1.08 along b and 0.54 along c.", "The heat capacity is 2.90 MJ/(m³ K). In displacements as large as classical thermal motion's, the cubic forces are 30% of the harmonic ones. The strongest bonds set that figure, which says little of a loosely held atom. Over all the modes, most of which carry little heat, the phonons' widths are on average 11.8% of their frequencies. Four-phonon collisions make 28% of the scattering of those that carry the heat.", "Half of the heat is carried by phonons below 46 cm⁻¹, and nine tenths below 214, in a spectrum that reaches 592 and whose widest gap runs from 327 to 400. Half is carried by free paths of over 2.0 nm, in modes that hold 1.7% of the heat capacity. Half is carried by phonons that are faster than 1.6 km/s, and half by those that live longer than 1.2 ps. These medians follow whichever modes still carry the heat, so more scattering can raise them. Those figures are of the mean over directions. In the worst one, half of the heat is carried by modes that hold 0.78% of the heat capacity, and the carriers' velocities have a median component that way of 1.0 km/s, and their lifetimes a median of 1.4 ps. In the best, those are 1.0%, 1.3 km/s and 1.2 ps.", "By frequency, in steps of 50 cm⁻¹ from zero, the shares of the heat are 54, 22, 7, 4, 4, 2, 1, 0 and 1%, with 5% above 450. By branch, counted from the lowest at each wavevector, the first 6 carry 15, 22, 17, 9, 6 and 3%, and the other 48 together 28%.", "These are the 8 modes with the largest shares of the heat on this mesh of 350 wavevectors, each with its number of equivalent wavevectors, its frequency, speed and lifetime, and their joint share: branch 3 at q = (0, 1/5, 0), ×2, 36 cm⁻¹, 4.5 km/s, 4.0 ps, 3.8%; branch 2 at q = (1/7, 0, 0), ×2, 18 cm⁻¹, 2.1 km/s, 14 ps, 3.7%; branch 3 at q = (1/7, 0, 0), ×2, 38 cm⁻¹, 4.1 km/s, 2.4 ps, 2.3%; branch 3 at q = (0, 0, 1/5), ×2, 20 cm⁻¹, 2.9 km/s, 5.7 ps, 1.9%; branch 2 at q = (0, 1/5, 1/5), ×4, 19 cm⁻¹, 2.1 km/s, 4.9 ps, 1.8%; branch 2 at q = (1/7, 1/5, −1/5), ×4, 26 cm⁻¹, 2.2 km/s, 3.8 ps, 1.4%; branch 2 at q = (1/7, 1/5, 0), ×4, 27 cm⁻¹, 2.4 km/s, 2.8 ps, 1.4%; branch 1 at q = (0, 1/5, 1/5), ×4, 17 cm⁻¹, 1.7 km/s, 5.5 ps, 1.2%. The modes nearest Γ also stand for the longer waves that the mesh misses, so their shares, and those of the lowest frequencies, depend on the mesh. The four-phonon rates are sampled at random, so the lifetime and share of a mode that is scattered mostly that way can be far off.", "It would be 20% higher without four-phonon scattering, the same with one isotope of each element, and the same by relaxation times, which treat every collision as resisting the flow. Tunnelling between modes gives 57% of it, or 0.50 W/(m K), which is left out of the shares of the heat above. Our own correction for the longest sound waves, which phono3py's mesh samples poorly, gives 5% of the conductivity. In grains of 100 nm, whose walls scatter every phonon, it is 0.86 W/(m K), or 98% as much. That includes 0.50 W/(m K) of tunnelling, which was calculated again with the walls' scattering added to the modes' widths. Of the heat in those grains, tunnelling aside, half is carried below 48 cm⁻¹ and nine tenths below 221, and the lowest three branches carry 52%. With tunnelling, the conductivity within such a grain is 0.97 W/(m K) along a, 1.06 along b and 0.53 along c. Tunnelling isn't calculated again for the mean values without four-phonon scattering and with one isotope of each element, but is held at 0.50 W/(m K).", "By the fitted force constants, the lowest optical mode at Γ is 49 cm⁻¹, moving the atoms mostly along a, with 48% of its kinetic energy on F (17% on F3 and 16% on F1), 30% on Cu and 22% on Cr; and the lowest mode of the waves that double the cell, at q = (0, 0, 1/2), is 29 cm⁻¹, with 38% of its kinetic energy on F (13% on F2 and 12% on F1), 25% on Ag, 21% on Cu and 17% on Cr. Under 40 cm⁻¹ the fit can be off by tens of cm⁻¹, and can hide a weak instability. A mode can be low because its atoms are heavy, so these shares needn't show which atom is held most loosely.", "At 600 K its phonons are strongly damped. Heat then also shifts their frequencies, which is left out, and can change the value by a third or more.", "A separate calculation of its harmonic spectrum, by frozen waves, found no imaginary mode at its own wavevectors.", "The remaining notes are on the crystal's structure and ground state.", "The crystal's relaxation began in space group P-31c with 18 atoms in the primitive cell, and didn't keep that symmetry.", "The crystal has moments on Cu, which has no U, and in our tests on such compounds the gap in r²SCAN+U was typically a third of HSE06's."]}, "run_times": {"this_property": ["Drawing of randomly displaced supercells: 3 s on 4 vCPUs (Intel Xeon).", "r²SCAN+U single point, 44 runs (spin-polarised): from 70 s (144 atoms, 4 k-points) to 8.2 min (180 atoms, 9 k-points) on 16 vCPUs (AMD EPYC), summing to 1.8 h.", "PBEsol+U single point, 4 runs (36 atoms, spin-polarised): from 15 s (24 k-points) to 39 s (90 k-points) on 16 vCPUs (AMD EPYC), summing to 1.8 min.", "PBEsol+U search for the lowest filling of the orbitals (36 atoms, 6 k-points, spin-polarised, light settings): 2.2 min on 4 vCPUs (AMD EPYC).", "PBEsol+U relaxation, 2 runs (36 atoms, spin-polarised): 29 s (24 k-points, 6 steps) and 30 s (54 k-points, 2 steps) on 16 vCPUs (AMD EPYC).", "PBEsol+U single point with band energies, 2 runs (36 atoms, 90 k-points, spin-polarised): 47 s (bands at 20 k-points) and 84 s (bands at 111 k-points) on 16 vCPUs (AMD EPYC).", "PBEsol+U DFPT permittivity and Born charges with their ground state (36 atoms, 54 k-points, further k-points of its own for the field's response, spin-polarised): 3.9 min on 16 vCPUs (AMD EPYC).", "phono3py and FourPhonon, phonon Boltzmann transport with three-phonon scattering and randomly sampled four-phonon processes, after a fit of force constants to given forces (18 atoms, 350 three-phonon q-points): 4.0 min on 16 vCPUs (AMD EPYC).", "Together these used 32 vCPU-hours."]}}